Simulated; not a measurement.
{"formula": "Be4TeO7", "space_group": "F-43m", "property": "band gap", "method": {"name": "HSE06, without phonons or spin–orbit coupling, but for the values that name the coupling", "program": "dft", "known_error": "In our tests on 150 semiconductors to which it gave 1 to 4 eV, HSE06 missed the measured gap by 0.3 eV on average, and was up to about 1 eV too narrow in ionic ones."}, "notes": ["The change that spin–orbit coupling makes to the gap is from HSE06 made self-consistent with it."], "structure": {"cell": {"a": 7.581}, "sites": [["Be", "16e", 0.373, 0.373, 0.373], ["Te", "4a", 0, 0, 0], ["O", "4c", 0.25, 0.25, 0.25], ["O", "24f", 0.2533, 0, 0]], "relaxed_in": "r²SCAN", "starting_structure": "a measured one from the Crystallography Open Database"}, "values": {"band_gap_eV": 3.53, "gap_type": "direct", "valence_top_at": "Γ", "conduction_bottom_at": "Γ", "least_direct_gap_eV": 3.53, "band_gap_with_spin_orbit_eV": 3.53, "least_direct_gap_with_spin_orbit_eV": 3.53}, "ground_state": {"method": "r²SCAN", "program": "dft", "energy_above_hull_meV_per_atom": 0, "band_gap_eV": 2.39, "band_gap_with_spin_orbit_eV": 2.39, "magnetic_order": "none"}, "run_times": {"this_property": ["HSE06 single point with band energies (12 atoms, 5×5×5 k-mesh, bands at 3 k-points): 17 s on 16 vCPUs (AMD EPYC).", "HSE06 single point (12 atoms, 3×3×3 k-mesh): 5 s on 16 vCPUs (AMD EPYC).", "HSE06+SOC single point (12 atoms, 3×3×3 k-mesh): 17 s on 16 vCPUs (AMD EPYC).", "Together these used 10 vCPU-minutes."]}}